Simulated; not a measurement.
{"formula": "YAm6O12", "space_group": "R-3", "property": "orbital make-up of the electronic states", "method": {"name": "r²SCAN, with Löwdin's projections of the states", "program": "our DFT code", "known_error": "In our tests on 61 crystals, our DFT code and VASP agreed within 0.05 eV on a centre and 1 point on a share nine times in ten, but another choice of orbitals often changes a share by 10 to 60% of itself, and typically moves a centre by 0.1 eV, or by 0.3 for an early metal's d and 0.7 for a metal's p."}, "notes": ["Our DFT code projects the states on free atoms' orbitals, made orthogonal by Löwdin's method, and our own script averages over energy, so counts and shares are approximate.", "A shell's centre is the mean energy of the middle 80% of its filled states, over all its element's atoms, and its marks are the means around their 10% and 90% points. Its count includes its share of the bonds, so a formally empty shell has one too.", "What a shell has below the lowest energy that is counted, as in the 2s bands of N, O and F, is left out, so its count can be short.", "Energies are from the Fermi level, and states are counted down to −12 eV. A shell may have gaps between its marks, so its centre is a mean and needn't be a level. Weight in a distant band can pull a mark far out, and the centre too.", "In reality the 5f states of Am are much changed by spin–orbit coupling and by correlation, which are left out, so their figures are only a rough guide.", "Densities of states are of both spins, and are converged to about 5%, except beside narrow peaks and in dips. Those at the Fermi level are averaged over about 0.1 eV, so beside a steep edge they take in its tail.", "The rest of the states lies in shells that aren't named, such as most elements' outer s, or in no orbital, as between the atoms. Most metals' empty p shells aren't projected on, so their neighbours' counts and shares take in part of that weight.", "The d shells of Y and Am are wide enough to take in part of the neighbours' states, so their weight in the filled states and at the Fermi level can be too high.", "The remaining notes are on the crystal's structure and ground state.", "Nearly all the compounds of Am from which the hull is built are copies of like elements' compounds, so a missing competing phase is likelier than usual.", "A partly filled 5f shell has several states in r²SCAN, and a calculation can end in one that is up to 0.1 eV per atom above the lowest, with another gap and another ranking of the magnetic orders. In our tests against measurement, r²SCAN bound trivalent americium too weakly, by about 0.8 eV for each Am atom, and tetravalent by 0.4. So it can make americium divalent where it really isn't.", "r²SCAN can give a metal moments that are too large, or that the real one lacks, and can choose the wrong order."], "caution": "The crystal's structure or ground state is in some doubt; see the notes after the results.", "values": {"filled_shells": {"Y 4d": {"electrons_per_atom": 1.2, "centre_eV": -3.96, "lower_mark_eV": -5.0, "upper_mark_eV": -2.5}, "Am 6d": {"electrons_per_atom": 1.2, "centre_eV": -4.28, "lower_mark_eV": -5.2, "upper_mark_eV": -2.6}, "Am 5f": {"electrons_per_atom": 6.0, "centre_eV": -1.24, "lower_mark_eV": -3.3, "upper_mark_eV": -0.4}, "O 2p": {"electrons_per_atom": 4.7, "centre_eV": -3.65, "lower_mark_eV": -4.9, "upper_mark_eV": -2.3}}, "states_at_the_fermi_level_per_eV_per_atom": 0.56, "mean_states_per_eV_per_atom_in_ranges_from_the_fermi_level": {"−1.5 to 0 eV": 1.11, "−0.3 to 0 eV": 0.52, "0 to 0.3 eV": 0.5, "0 to 1.5 eV": 0.32}, "shares_at_the_fermi_level_percent": {"Am 5f": 77, "O 2p": 18, "Am 6d": 3, "the rest": 2}, "states_at_the_fermi_level_per_eV_per_atom_of_its_element": {"Y 4d": 0.025, "Am 6d": 0.044, "Am 5f": 1.36, "O 2p": 0.16}}, "structure": {"cell": {"a": 10.146, "c": 9.425}, "sites": [["Y", "3a", 0, 0, 0], ["Am", "18f", 0.0479, 0.2558, 0.6567], ["O", "18f", 0.034, 0.223, 0.4002], ["O", "18f", 0.0402, 0.215, 0.8923]], "relaxed_in": "r²SCAN", "starting_structure": "a guess, made by putting other elements into another crystal's structure, with its cell estimated from like compounds, by learned potentials and a fit to DFT's volumes"}, "ground_state": {"method": "r²SCAN", "program": "our DFT code", "energy_above_hull_meV_per_atom": 14, "magnetic_order": "ferromagnetic"}, "notes_on_the_results": {"notes": ["Within 1.5 eV of the Fermi level the density of states, per eV and atom and averaged over about 0.1 eV, is highest (2.01) at −0.90 eV. It stays above half of that from −1.48 to −0.58 eV. Within 1.5 eV of the Fermi level it is lowest (0.000) at the upper end of that range.", "The remaining notes are on the crystal's structure and ground state.", "The ground state's moments on americium are the spins alone, without the orbital moments that spin–orbit coupling brings. The real moments on americium, and their order, may be quite different, or they may vanish.", "r²SCAN puts the filled 5f levels of americium too high and the empty ones too low, which can close a gap, and then makes its magnetic order unreliable. Such salts are usually insulators, so the real crystal may well have a gap."]}, "run_times": {"this_property": ["Our DFT code, r²SCAN single point with density of states (19 atoms, 6×6×6 k-mesh, 10×10×10 k-mesh for the density of states, spin-polarised): 62 s on 16 vCPUs (AMD EPYC)."]}}